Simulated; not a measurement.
{"material": "amorphous Al₀.₅Mg₀.₅O₀.₉₁N₀.₂₃ on monolayer WS₂", "family": "amorphous insulators on monolayer channels", "design": {"channel": "WS2", "host": "Mg", "guest": "Al", "share": 0.5, "nitrogen": 0.2}, "what": "one periodic stack of amorphous Al₀.₅Mg₀.₅O₀.₉₁N₀.₂₃ and monolayer WS₂, with two interfaces", "formula": "Al34Mg34W12H8N16O65S24", "method": "A stack is periodic, with one perfect trigonal prismatic sheet of 12 formula units between the two faces of a film of the insulator. The film was melted and quenched alone by the learned potential PET-MAD, with every mass set to 25 u, and four hydrogens on each face, which extra anions balance (two H₂O in an oxide). Restraints kept it within 21 Å, the anions apart, and each hydrogen on an anion near its face. That potential, with D3's dispersion, laid the sheet on the film and set the stack's height. Then r²SCAN+rVV10 relaxed its atoms for up to about eight steps at Γ, and r²SCAN at one other k-point lined up the sheet and the film's middle by the potentials at their atoms. The insulator's edges are medians over 6 cells of the glass alone, which PET-MAD quenched and r²SCAN relaxed. They are from PBE0 with 1/ε∞ of exact exchange, in one snapshot of PET-MAD's zero-point and 300 K vibrations. The sheet is cut from the 2H crystal, as r²SCAN+rVV10 relaxes that. Its edges are the free sheet's in HSE06, each moved as spin–orbit coupling moves r²SCAN's. The code is our DFT code, but for the crystal, the spin–orbit shifts and the glass's ε∞, which are VASP's.", "check_against_measurements": {"summary": "This method failed its check, against 20 barriers for holes by photoemission on MoS₂ and WS₂ of one or more layers. A change of insulator was 1.31 eV off (root mean square), where 0.5 was allowed and predicting no change gives 1.28. The values were 1.0 eV off, and the worst, one each of TiO₂ and ZnO, 2.5 eV. Three changes of channel on silica were 0.95 eV off, against 0.57. Six conduction edges by internal photoemission were from 0.4 eV too low to 1.4 eV too high. These figures are from before hydrogen was tethered to the anions in the melt. The channel's gap, which the barrier for electrons subtracts, is unchecked, as are the density, the permittivity and the bonds.", "properties": {}}, "caveats": ["The barriers rest on the dipoles of the film's faces, which the potential and the assumed amount of hydrogen set, and the standard errors leave that out. The potential feels no long-range field, and nothing keeps a film unpolarised. So a stack's barriers are for the film's middle, between faces whose own can differ by 2 eV. An insulator that is grown on a sheet may meet it quite differently, and its screening of the sheet's gap isn't included.", "A stack has a gap if r²SCAN gives it over 0.3 eV at its one k-point. The others are averaged in, and the mean is unsound if they are the majority.", "By our own rule, a cell is partly crystallised if its cations' strongest Bragg peak is over half a perfect crystal's. Glassy ones have 0.15 to 0.4 of it, and some lie between.", "The hybrid's gaps of these glasses can miss those of real films by about 2 eV either way. Silica's is 9.9 eV against a measured 8.9 (Afanas'ev and Stesmans, 2000).", "The quick quench leaves defects in some films, such as molecules of water, or silicon with under four anions."], "against_photoemission": "This very pair wasn't compared. In the check's Al₂O₃ on monolayer WS₂, the barrier for holes is 0.32 eV above one group's measured value. Nitrogen moves the valence edge, and this design may miss by another amount.", "this_stack": {"electron_barrier_ev": 1.728, "hole_barrier_ev": 1.209, "r2scan_gap_at_one_k_point_ev": 1.418}, "mean_of_all_stacks": {"electron_barrier_ev": 2.259, "hole_barrier_ev": 0.674, "percent_with_a_gap": 93.75}, "partly_crystallised": false, "strongest_bragg_peak_of_the_cations": 0.229, "closest_pair_across_without_hydrogen": {"atoms": "S–O", "angstrom": 2.93}, "hydrogens_on_no_anion": 0, "oxygens_with_two_or_more_hydrogens": 0, "quench_ps": 14.4, "structure_from_learned_potential": {"lattice_angstrom": [[10.97, 0.0, 0.0], [-5.485, 9.5, 0.0], [0.0, 0.0, 25.837]], "sites_fractional": [["W", 0.1228, 0.6361, 0.0593], ["S", 0.7903, 0.3034, 0.9983], ["S", 0.7873, 0.3015, 0.1194], ["W", 0.2894, 0.9688, 0.0586], ["S", 0.9569, 0.6367, 0.999], ["S", 0.9558, 0.6355, 0.1201], ["W", 0.1216, 0.1355, 0.0603], ["S", 0.7903, 0.8026, 0.9986], ["S", 0.788, 0.802, 0.1197], ["W", 0.2883, 0.469, 0.0591], ["S", 0.9567, 0.1365, 0.9992], ["S", 0.9544, 0.1364, 0.1201], ["W", 0.4558, 0.8024, 0.058], ["S", 0.1222, 0.4693, 0.9986], ["S", 0.1218, 0.4692, 0.1197], ["W", 0.4559, 0.302, 0.0595], ["S", 0.1219, 0.9698, 0.999], ["S", 0.1233, 0.9687, 0.1197], ["W", 0.6229, 0.6359, 0.0586], ["S", 0.2871, 0.3003, 0.0006], ["S", 0.2906, 0.3039, 0.1203], ["W", 0.7897, 0.969, 0.0589], ["S", 0.4553, 0.6347, 0.9978], ["S", 0.4554, 0.6351, 0.1181], ["W", 0.6224, 0.1369, 0.0582], ["S", 0.2884, 0.8019, 0.9982], ["S", 0.2911, 0.8033, 0.1194], ["W", 0.7898, 0.4693, 0.0593], ["S", 0.4556, 0.1367, 0.998], ["S", 0.4559, 0.1349, 0.119], ["W", 0.9556, 0.802, 0.0595], ["S", 0.6227, 0.4687, 0.9988], ["S", 0.6228, 0.4691, 0.1196], ["W", 0.9556, 0.3029, 0.0593], ["S", 0.6235, 0.9699, 0.9979], ["S", 0.6225, 0.9712, 0.118], ["N", 0.6838, 0.1542, 0.7288], ["Al", 0.0951, 0.4168, 0.4663], ["Al", 0.0058, 0.7812, 0.5443], ["O", 0.5458, 0.2399, 0.2192], ["Mg", 0.214, 0.1551, 0.3458], ["Al", 0.9839, 0.2661, 0.3686], ["O", 0.1612, 0.0923, 0.4199], ["O", 0.9336, 0.1691, 0.7596], ["O", 0.3267, 0.6602, 0.5982], ["O", 0.7111, 0.1821, 0.829], ["O", 0.8561, 0.2122, 0.4157], ["O", 0.3606, 0.3714, 0.4498], ["Mg", 0.6416, 0.017, 0.6645], ["Mg", 0.8585, 0.162, 0.4882], ["Mg", 0.94, 0.6492, 0.8244], ["Mg", 0.7959, 0.359, 0.4198], ["O", 0.3098, 0.3672, 0.3372], ["N", 0.8099, 0.4996, 0.8794], ["Al", 0.3863, 0.2565, 0.8366], ["Al", 0.9699, 0.8367, 0.7373], ["O", 0.8933, 0.4292, 0.6703], ["O", 0.5923, 0.6924, 0.5314], ["Mg", 0.2793, 0.1692, 0.7087], ["O", 0.5059, 0.1299, 0.5151], ["O", 0.43, 0.8551, 0.8797], ["Mg", 0.5032, 0.4185, 0.3094], ["O", 0.7366, 0.7746, 0.4362], ["Al", 0.7099, 0.7582, 0.8063], ["Mg", 0.3623, 0.1347, 0.2467], ["N", 0.1554, 0.4739, 0.7175], ["Mg", 0.3053, 0.0136, 0.5212], ["O", 0.5443, 0.8092, 0.6801], ["O", 0.666, 0.6839, 0.6381], ["Mg", 0.4223, 0.5709, 0.8601], ["N", 0.5433, 0.8056, 0.2236], ["O", 0.1428, 0.3855, 0.4048], ["O", 0.1391, 0.958, 0.7157], ["Al", 0.6741, 0.7719, 0.7], ["O", 0.2497, 0.5514, 0.499], ["O", 0.9953, 0.8976, 0.5932], ["Al", 0.6738, 0.848, 0.4866], ["Mg", 0.2596, 0.3935, 0.2664], ["O", 0.5194, 0.4193, 0.5717], ["O", 0.2887, 0.0754, 0.8623], ["O", 0.3042, 0.2734, 0.7796], ["Mg", 0.5178, 0.424, 0.7526], ["Al", 0.6703, 0.5697, 0.5432], ["Al", 0.3364, 0.2756, 0.5784], ["O", 0.8706, 0.3786, 0.236], ["Al", 0.5298, 0.1669, 0.3538], ["Mg", 0.0975, 0.5719, 0.6601], ["Al", 0.5494, 0.143, 0.7794], ["O", 0.2745, 0.174, 0.5211], ["Al", 0.6957, 0.3101, 0.2576], ["N", 0.4057, 0.3864, 0.8851], ["Al", 0.0602, 0.8236, 0.29], ["Al", 0.7544, 0.0874, 0.7835], ["N", 0.584, 0.2262, 0.4193], ["N", 0.8689, 0.585, 0.39], ["O", 0.3065, 0.1552, 0.6272], ["O", 0.1923, 0.5271, 0.2522], ["O", 0.457, 0.9793, 0.3728], ["O", 0.1958, 0.8454, 0.5644], ["O", 0.8111, 0.9824, 0.5193], ["Mg", 0.5782, 0.9664, 0.3152], ["O", 0.9611, 0.4557, 0.4708], ["O", 0.9869, 0.7891, 0.4764], ["Al", 0.7504, 0.3635, 0.8279], ["Mg", 0.9196, 0.3363, 0.732], ["Mg", 0.6266, 0.4985, 0.8922], ["Al", 0.9367, 0.0859, 0.6965], ["N", 0.357, 0.6495, 0.8027], ["O", 0.9964, 0.1264, 0.3364], ["Mg", 0.8947, 0.4591, 0.5398], ["O", 0.6489, 0.1707, 0.3063], ["O", 0.4078, 0.1974, 0.3211], ["O", 0.8606, 0.8977, 0.7059], ["O", 0.2387, 0.8068, 0.6625], ["O", 0.2531, 0.3779, 0.5878], ["O", 0.6257, 0.5997, 0.3476], ["Mg", 0.2803, 0.903, 0.7341], ["N", 0.6826, 0.8745, 0.3362], ["O", 0.7849, 0.2379, 0.5441], ["O", 0.3724, 0.8042, 0.2957], ["Al", 0.1961, 0.2141, 0.4685], ["N", 0.8486, 0.6141, 0.5656], ["O", 0.1415, 0.7656, 0.7991], ["Mg", 0.1471, 0.2984, 0.7599], ["Mg", 0.1696, 0.9519, 0.637], ["O", 0.435, 0.1327, 0.7198], ["O", 0.4504, 0.5615, 0.2644], ["O", 0.2206, 0.2035, 0.2498], ["Al", 0.5029, 0.0421, 0.4473], ["Al", 0.0257, 0.5874, 0.3645], ["O", 0.627, 0.6568, 0.8599], ["O", 0.0455, 0.4654, 0.5877], ["Mg", 0.5543, 0.4785, 0.6463], ["O", 0.6983, 0.4556, 0.292], ["Mg", 0.9126, 0.021, 0.5823], ["O", 0.0371, 0.6494, 0.2967], ["Mg", 0.4381, 0.5581, 0.4837], ["Al", 0.3222, 0.8183, 0.603], ["O", 0.6469, 0.4134, 0.6958], ["N", 0.5615, 0.3073, 0.8088], ["Mg", 0.1407, 0.9033, 0.4229], ["O", 0.6327, 0.1929, 0.6265], ["Al", 0.6087, 0.7292, 0.3832], ["Mg", 0.6449, 0.7284, 0.2772], ["O", 0.1184, 0.1918, 0.6934], ["O", 0.6186, 0.6428, 0.7493], ["O", 0.1758, 0.91, 0.3433], ["Al", 0.6008, 0.2311, 0.6879], ["Al", 0.3726, 0.6728, 0.2563], ["Mg", 0.2882, 0.8979, 0.8466], ["O", 0.0703, 0.2574, 0.4949], ["N", 0.8848, 0.8006, 0.3006], ["O", 0.1937, 0.7, 0.3901], ["O", 0.5072, 0.936, 0.5898], ["O", 0.5595, 0.9142, 0.4668], ["N", 0.887, 0.4737, 0.7772], ["O", 0.6729, 0.519, 0.4782], ["Mg", 0.5378, 0.7509, 0.6032], ["N", 0.4363, 0.641, 0.4134], ["Al", 0.2953, 0.8424, 0.3472], ["Mg", 0.3437, 0.7478, 0.4454], ["Al", 0.4865, 0.8353, 0.8137], ["Al", 0.2111, 0.504, 0.5655], ["O", 0.3127, 0.9216, 0.4581], ["O", 0.99, 0.4184, 0.337], ["O", 0.9164, 0.6862, 0.6968], ["N", 0.671, 0.9002, 0.7944], ["O", 0.4026, 0.44, 0.6922], ["O", 0.1808, 0.9274, 0.2398], ["Mg", 0.2164, 0.375, 0.6622], ["O", 0.8852, 0.7851, 0.7976], ["Al", 0.8212, 0.6645, 0.4441], ["Al", 0.3265, 0.4588, 0.3933], ["Mg", 0.8637, 0.2829, 0.618], ["O", 0.4288, 0.9577, 0.7897], ["Al", 0.8312, 0.5079, 0.7148], ["Al", 0.6073, 0.1195, 0.5645], ["Mg", 0.3877, 0.6004, 0.7297], ["Al", 0.8673, 0.9473, 0.329], ["Al", 0.7882, 0.6086, 0.3303], ["Mg", 0.8574, 0.7232, 0.6308], ["Mg", 0.5144, 0.3147, 0.4697], ["Mg", 0.1551, 0.5958, 0.7812], ["Al", 0.0185, 0.4861, 0.2698], ["N", 0.8485, 0.0979, 0.6398], ["H", 0.5596, 0.9025, 0.2143], ["H", 0.1517, 0.9056, 0.2041], ["H", 0.5626, 0.7708, 0.1899], ["H", 0.1432, 0.1466, 0.227], ["H", 0.2288, 0.0711, 0.8904], ["H", 0.3493, 0.3441, 0.9179], ["H", 0.4966, 0.919, 0.9047], ["H", 0.8559, 0.4895, 0.912]]}, "structure_after_r2scan": {"lattice_angstrom": [[10.97, 0.0, 0.0], [-5.485, 9.5, 0.0], [0.0, 0.0, 25.837]], "sites_fractional": [["W", 0.075, 0.6206, 0.0591], ["S", 0.7419, 0.2888, 0.9979], ["S", 0.7406, 0.2865, 0.1202], ["W", 0.2419, 0.9547, 0.0583], ["S", 0.9088, 0.6212, 0.999], ["S", 0.9091, 0.6211, 0.1205], ["W", 0.074, 0.1205, 0.059], ["S", 0.7424, 0.7877, 0.9978], ["S", 0.7417, 0.7872, 0.1191], ["W", 0.2406, 0.454, 0.0581], ["S", 0.9083, 0.1213, 0.998], ["S", 0.9074, 0.1209, 0.1198], ["W", 0.4083, 0.7877, 0.0578], ["S", 0.0735, 0.4541, 0.9977], ["S", 0.0746, 0.4535, 0.1196], ["W", 0.4084, 0.2876, 0.0589], ["S", 0.0743, 0.9541, 0.9979], ["S", 0.0753, 0.9543, 0.1195], ["W", 0.5751, 0.6205, 0.0583], ["S", 0.2398, 0.2858, 0.9987], ["S", 0.2414, 0.2885, 0.1193], ["W", 0.742, 0.9546, 0.0585], ["S", 0.4083, 0.6204, 0.9971], ["S", 0.4066, 0.6197, 0.1182], ["W", 0.5751, 0.1229, 0.0585], ["S", 0.2405, 0.7871, 0.9977], ["S", 0.2429, 0.7881, 0.1193], ["W", 0.7423, 0.4539, 0.0597], ["S", 0.4082, 0.1218, 0.9975], ["S", 0.4078, 0.121, 0.1195], ["W", 0.9083, 0.7872, 0.059], ["S", 0.5771, 0.4541, 0.9984], ["S", 0.5746, 0.454, 0.12], ["W", 0.9073, 0.2876, 0.0589], ["S", 0.5761, 0.9559, 0.9978], ["S", 0.5746, 0.9562, 0.1181], ["N", 0.6899, 0.1585, 0.7302], ["Al", 0.1074, 0.4192, 0.4665], ["Al", 0.0185, 0.7866, 0.5452], ["O", 0.5629, 0.2406, 0.216], ["Mg", 0.2323, 0.155, 0.3476], ["Al", 0.9999, 0.2695, 0.3687], ["O", 0.1768, 0.0936, 0.421], ["O", 0.9403, 0.1737, 0.7602], ["O", 0.3397, 0.6656, 0.5985], ["O", 0.719, 0.1884, 0.8301], ["O", 0.8716, 0.2167, 0.4155], ["O", 0.3722, 0.3718, 0.4517], ["Mg", 0.6506, 0.0213, 0.6657], ["Mg", 0.8689, 0.1646, 0.4885], ["Mg", 0.9461, 0.6542, 0.8252], ["Mg", 0.8107, 0.3629, 0.4197], ["O", 0.3242, 0.3667, 0.3388], ["N", 0.816, 0.5029, 0.8807], ["Al", 0.3861, 0.2574, 0.8364], ["Al", 0.9773, 0.8416, 0.7385], ["O", 0.898, 0.4333, 0.6702], ["O", 0.6073, 0.6969, 0.5313], ["Mg", 0.2857, 0.1725, 0.7095], ["O", 0.5169, 0.1352, 0.5147], ["O", 0.4316, 0.8545, 0.8823], ["Mg", 0.5179, 0.4221, 0.3099], ["O", 0.753, 0.7784, 0.4362], ["Al", 0.7182, 0.7642, 0.8075], ["Mg", 0.3796, 0.1383, 0.2454], ["N", 0.1606, 0.4796, 0.7173], ["Mg", 0.3165, 0.0149, 0.52], ["O", 0.5541, 0.812, 0.6812], ["O", 0.6772, 0.6881, 0.6377], ["Mg", 0.425, 0.5705, 0.8577], ["N", 0.5551, 0.8009, 0.2217], ["O", 0.1571, 0.3907, 0.4049], ["O", 0.1467, 0.9617, 0.7163], ["Al", 0.685, 0.7738, 0.6992], ["O", 0.2617, 0.5537, 0.4995], ["O", 0.0082, 0.9036, 0.5939], ["Al", 0.6894, 0.8521, 0.4863], ["Mg", 0.2708, 0.3928, 0.2685], ["O", 0.5296, 0.4232, 0.5713], ["O", 0.2861, 0.0749, 0.8604], ["O", 0.312, 0.282, 0.7793], ["Mg", 0.5247, 0.4336, 0.7536], ["Al", 0.6838, 0.5735, 0.5434], ["Al", 0.346, 0.2787, 0.5791], ["O", 0.8858, 0.3828, 0.234], ["Al", 0.5473, 0.1711, 0.353], ["Mg", 0.1021, 0.5761, 0.6603], ["Al", 0.5569, 0.1492, 0.7815], ["O", 0.2783, 0.1705, 0.5238], ["Al", 0.711, 0.3133, 0.2562], ["N", 0.4002, 0.3846, 0.8856], ["Al", 0.0759, 0.8272, 0.2891], ["Al", 0.7614, 0.0917, 0.7849], ["N", 0.5992, 0.2301, 0.4187], ["N", 0.8862, 0.5906, 0.3894], ["O", 0.3204, 0.1637, 0.6297], ["O", 0.2064, 0.5283, 0.2509], ["O", 0.4723, 0.9833, 0.3715], ["O", 0.2079, 0.85, 0.565], ["O", 0.8256, 0.986, 0.5196], ["Mg", 0.5945, 0.9701, 0.3151], ["O", 0.9742, 0.4592, 0.4709], ["O", 0.0019, 0.7925, 0.477], ["Al", 0.7602, 0.3684, 0.8287], ["Mg", 0.9239, 0.339, 0.7317], ["Mg", 0.622, 0.4844, 0.8845], ["Al", 0.9457, 0.0912, 0.6971], ["N", 0.3636, 0.6561, 0.802], ["O", 0.0125, 0.1299, 0.3361], ["Mg", 0.9068, 0.4651, 0.5396], ["O", 0.6643, 0.1741, 0.3046], ["O", 0.4253, 0.2012, 0.3196], ["O", 0.8692, 0.9033, 0.707], ["O", 0.2501, 0.813, 0.6633], ["O", 0.2642, 0.3824, 0.5883], ["O", 0.6425, 0.6036, 0.3471], ["Mg", 0.289, 0.909, 0.7357], ["N", 0.6981, 0.8767, 0.3357], ["O", 0.7942, 0.2421, 0.5444], ["O", 0.3888, 0.807, 0.2945], ["Al", 0.2069, 0.214, 0.47], ["N", 0.8619, 0.62, 0.5662], ["O", 0.1476, 0.7691, 0.7999], ["Mg", 0.1547, 0.3071, 0.76], ["Mg", 0.1824, 0.9586, 0.6374], ["O", 0.4415, 0.1372, 0.7227], ["O", 0.4624, 0.5599, 0.2653], ["O", 0.2396, 0.2085, 0.2472], ["Al", 0.5177, 0.046, 0.447], ["Al", 0.0417, 0.5906, 0.3638], ["O", 0.6285, 0.6515, 0.8583], ["O", 0.0571, 0.4709, 0.5882], ["Mg", 0.562, 0.482, 0.6465], ["O", 0.713, 0.458, 0.291], ["Mg", 0.926, 0.0282, 0.5831], ["O", 0.0534, 0.6529, 0.2956], ["Mg", 0.4504, 0.5606, 0.4852], ["Al", 0.3338, 0.8229, 0.6038], ["O", 0.6515, 0.4153, 0.6974], ["N", 0.5677, 0.3147, 0.8129], ["Mg", 0.154, 0.9034, 0.4229], ["O", 0.6377, 0.1964, 0.6272], ["Al", 0.6244, 0.7321, 0.3836], ["Mg", 0.6584, 0.7281, 0.2778], ["O", 0.1272, 0.1985, 0.6939], ["O", 0.6338, 0.6516, 0.75], ["O", 0.1918, 0.9154, 0.3424], ["Al", 0.6047, 0.2326, 0.6889], ["Al", 0.3866, 0.6723, 0.2566], ["Mg", 0.2926, 0.899, 0.8479], ["O", 0.0816, 0.2593, 0.4947], ["N", 0.9006, 0.8037, 0.2997], ["O", 0.2101, 0.7045, 0.3885], ["O", 0.5179, 0.941, 0.5901], ["O", 0.5765, 0.9201, 0.4663], ["N", 0.893, 0.4783, 0.7779], ["O", 0.6887, 0.5224, 0.4784], ["Mg", 0.551, 0.7578, 0.6027], ["N", 0.4519, 0.6427, 0.4138], ["Al", 0.3114, 0.847, 0.3458], ["Mg", 0.3588, 0.7507, 0.4448], ["Al", 0.4937, 0.8405, 0.8158], ["Al", 0.223, 0.5093, 0.566], ["O", 0.328, 0.9242, 0.4573], ["O", 0.0056, 0.421, 0.3357], ["O", 0.9233, 0.6906, 0.6981], ["N", 0.6791, 0.907, 0.7999], ["O", 0.4135, 0.4539, 0.6924], ["O", 0.2007, 0.9308, 0.2393], ["Mg", 0.2261, 0.3821, 0.6627], ["O", 0.8953, 0.7936, 0.7996], ["Al", 0.8368, 0.6678, 0.4444], ["Al", 0.3405, 0.46, 0.3947], ["Mg", 0.8724, 0.2875, 0.6182], ["O", 0.4369, 0.9643, 0.7925], ["Al", 0.8366, 0.5117, 0.7152], ["Al", 0.6166, 0.1248, 0.5651], ["Mg", 0.3961, 0.6142, 0.7276], ["Al", 0.883, 0.9502, 0.3284], ["Al", 0.8042, 0.612, 0.3296], ["Mg", 0.8695, 0.7287, 0.6311], ["Mg", 0.5311, 0.319, 0.4696], ["Mg", 0.16, 0.5993, 0.7811], ["Al", 0.033, 0.4891, 0.2688], ["N", 0.8568, 0.1025, 0.6404], ["H", 0.5738, 0.8991, 0.2132], ["H", 0.1805, 0.8957, 0.2043], ["H", 0.5777, 0.7664, 0.1886], ["H", 0.1605, 0.1504, 0.2254], ["H", 0.2055, 0.0626, 0.8797], ["H", 0.3376, 0.3411, 0.9168], ["H", 0.5021, 0.9227, 0.9052], ["H", 0.861, 0.4943, 0.9137]]}, "definitions": "The barrier for holes is the channel's valence edge less the insulator's, and that for electrons is the insulator's conduction edge less the channel's. By our own rule, the glass's valence edge passes over one filled level for every 20 anions, which in oxides usually puts it 0.2 to 0.7 eV under the highest, and with nitrogen can put it further. Its conduction edge passes over up to as many empty levels that are spread over fewer than ten atoms.", "run_times": ["r²SCAN and HSE06 on the channel in our DFT code, 2 runs (3 to 12 atoms): 22 to 28 s each on 16 vCPUs (AMD EPYC, Intel Xeon).", "melt, quench and vibrations of the glass with PET-MAD, 6 runs (128 atoms): 2,380 to 2,779 s each on 4 vCPUs (AMD EPYC).", "r²SCAN relaxation of the glass in our DFT code, 6 runs (128 atoms): 133 to 356 s each on 16 vCPUs (AMD EPYC).", "levels of the glass in our DFT code, once with HSE06 and twice with dielectric-dependent PBE0, 6 runs (128 atoms): 205 to 365 s each on 16 vCPUs (AMD EPYC, Intel Xeon).", "melt and quench of the film with PET-MAD, 16 runs (157 atoms): 1,321 to 4,149 s each on 4 vCPUs (AMD EPYC, Intel Xeon).", "relaxation of the sheet on the film with PET-MAD and D3, 16 runs (193 atoms): 454 to 934 s each on 4 vCPUs (AMD EPYC, Intel Xeon).", "r²SCAN+rVV10 relaxation of the stack in our DFT code, 16 runs (193 atoms): 60 to 250 s each on 16 vCPUs (AMD EPYC, Intel Xeon)."]}